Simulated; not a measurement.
{"material": "amorphous Si₁₈Se₃₉S₂₈Te₁₅", "family": "infrared chalcogenide glasses", "design": {"base": "Se", "second": "Si", "second_percent": 18, "third": "Te", "third_percent": 15, "fourth": "S", "fourth_percent": 28}, "nominal_atomic_percent": {"S": 28.0, "Se": 39.0, "Si": 18.0, "Te": 15.0}, "method": "One cell of this glass, which learned potentials quenched from the melt and DFT then relaxed. One cell's values scatter about the glass's. The melts were cooled under a load, which was chosen to bring six trial glasses near their measured densities. So fast a quench leaves more disorder than a real glass has, and the composition may really crystallise or unmix. VASP then calculated the cells in r²SCAN+rVV10 at one k-point, without spin. A cell counts as relaxed if no force is over 0.15 eV/Å. A learned potential proposes how the ions follow a strain or a field, and directions in which it slides are pinned. That can leave one cell's modulus a fifth too high. The moduli are Voigt's averages, an upper bound. Neighbours are counted within 0.4 Å of the sum of their covalent radii but not across four-membered rings, and their means are over the atoms. The mean bond length averages each kind of bond's median. The formation energy is from the elements' crystals and molecules, whose runs had their own cutoff and k-meshes, with no correction. The electrons' responses are plain r²SCAN's. The spectrum is of independent electrons on a finer mesh, with the empty bands raised by HSE06's shift. Tauc's line is fitted where α is 100,000 to 400,000 per cm. The index is at 1550 nm, from that spectrum alone. The index leaves out the defects' absorption, below the Tauc gap or under 0.25 eV in r²SCAN. A nearly gapless cell's index can be a fifth from the others'.", "check_against_measurements": {"summary": "Against measurements on chalcogenide films and glasses, this method's mean error, and its root-mean-square error in a change, were: density 3% low and 4% (32 cases, and 1 with no value); Young's modulus 14% low and 20% (32 cases); index 7% high and 11% (18 cases); dielectric constant κ 4% high and 24% (8 cases, and 2 with no value); Tauc gap 22% low and 29% (27 cases). Over amorphous materials of all sorts, they were 1% high and 2% for 50 bond lengths, and 1% high and 13% for 53 coordination numbers. Between like materials the Tauc gap did no better than predicting no change. There were too few cases to judge dielectric constant κ. No formation energy or thermal conductivity was compared.", "properties": {"density": {"bar": "met", "least_change_taken_as_resolved": "10%"}, "Young's modulus": {"bar": "missed, with an error in a change of 20%, against a bar of 13% and 44% for predicting no change", "least_change_taken_as_resolved": "22%"}, "refractive index": {"bar": "missed, with an error in a change of 11%, against a bar of 3.5% and 22% for predicting no change", "least_change_taken_as_resolved": "13%"}, "mean bond length": {"bar": "missed, with an error in a change of 2.7% among films, against a bar of 2% and 22% for predicting no change", "least_change_taken_as_resolved": "4%"}, "mean coordination number": {"bar": "missed, with an error in a change of 13% (15% among films), against a bar of 10% and 69% for predicting no change", "least_change_taken_as_resolved": "17%"}}, "failed": {"Tauc gap, between like materials": "an error in a change of 29%, against a bar of 9% and 24% for predicting no change"}}, "atoms_in_the_cell": {"S": 28, "Se": 39, "Si": 18, "Te": 15}, "density_g_per_cm3": 3.513, "youngs_modulus_gpa": 13.069, "mean_coordination": 2.42, "mean_bond_length_angstrom": 2.317, "formation_energy_ev_per_atom": -0.257, "refractive_index": 2.521, "tauc_gap_ev": 1.043, "bulk_modulus_gpa": 11.623, "shear_modulus_gpa": 4.978, "hse06_gap_between_levels_at_gamma_ev": 0.562, "failures": ["It gave no response to a field. Its ε∞ was very uneven or far too large, as a level in the gap can make it, and is left out."], "structure_from_the_learned_potential": {"cubic_cell_side_angstrom": 14.369, "positions_angstrom": {"S": [[8.445, 3.29, 6.12], [12.183, 4.271, 11.063], [13.719, 11.274, 9.234], [4.513, 5.212, 12.539], [12.896, 5.365, 3.512], [9.168, 4.363, 9.298], [7.399, 6.05, 11.303], [1.821, 2.413, 14.111], [1.063, 11.254, 1.687], [10.824, 3.006, 1.819], [0.867, 6.066, 12.313], [6.455, 6.054, 7.064], [10.478, 6.459, 1.351], [14.094, 8.238, 0.117], [7.365, 9.021, 5.089], [7.085, 9.328, 8.643], [6.26, 11.846, 6.706], [2.89, 10.952, 4.773], [5.079, 3.996, 9.322], [7.574, 4.976, 0.389], [3.941, 13.287, 2.505], [5.523, 8.685, 11.797], [6.131, 0.762, 8.421], [6.827, 2.533, 11.611], [12.873, 1.287, 13.293], [13.154, 4.655, 0.038], [0.681, 13.546, 3.961], [3.888, 0.874, 10.772]], "Se": [[10.212, 0.205, 6.815], [6.658, 7.028, 0.468], [4.931, 3.202, 5.22], [12.263, 9.644, 8.798], [10.146, 10.235, 1.411], [14.081, 0.823, 8.048], [12.401, 13.278, 1.398], [0.184, 3.781, 3.1], [4.321, 11.372, 13.938], [2.128, 5.004, 2.761], [12.837, 12.544, 10.8], [2.961, 13.207, 7.764], [10.984, 14.09, 3.148], [0.666, 2.142, 10.845], [3.258, 7.851, 0.189], [0.864, 3.964, 6.252], [7.397, 5.813, 3.829], [6.226, 1.079, 4.644], [9.907, 6.813, 6.523], [7.733, 1.863, 3.041], [1.566, 13.456, 12.932], [12.832, 10.869, 4.333], [8.155, 13.45, 12.295], [11.244, 1.265, 10.081], [7.998, 11.129, 12.839], [11.693, 7.155, 12.074], [9.518, 5.52, 13.93], [1.293, 1.332, 1.642], [11.519, 9.445, 12.755], [0.735, 8.219, 7.233], [9.841, 10.829, 6.656], [7.091, 12.216, 1.857], [9.044, 0.247, 14.097], [8.853, 11.439, 3.066], [4.308, 7.55, 3.945], [5.439, 12.095, 10.294], [2.033, 9.434, 11.634], [3.421, 9.991, 8.111], [11.816, 3.826, 7.302]], "Si": [[5.463, 10.758, 8.421], [13.848, 12.2, 2.776], [13.455, 6.493, 13.432], [5.504, 2.02, 9.997], [12.832, 2.245, 11.391], [5.942, 6.804, 12.687], [7.787, 7.048, 5.696], [4.529, 13.892, 9.228], [9.691, 4.641, 7.226], [3.88, 9.371, 12.961], [7.665, 10.268, 6.81], [2.238, 12.239, 3.212], [11.076, 3.446, 9.416], [11.824, 4.853, 1.737], [0.627, 1.152, 12.894], [5.991, 4.459, 11.197], [6.761, 4.514, 5.595], [1.424, 7.916, 13.207]], "Te": [[2.905, 5.579, 5.231], [12.638, 14.214, 6.09], [13.91, 11.902, 13.004], [9.878, 12.645, 8.445], [6.879, 1.348, 0.702], [1.246, 4.82, 8.616], [2.871, 7.21, 8.176], [2.09, 8.763, 4.155], [3.526, 1.28, 2.911], [11.829, 1.974, 3.931], [5.345, 10.263, 1.652], [11.665, 9.022, 2.982], [1.986, 1.201, 7.016], [9.557, 9.999, 11.193], [13.527, 7.426, 9.154]]}}, "structure_relaxed_by_dft": {"cubic_cell_side_angstrom": 14.461, "positions_angstrom": {"S": [[8.62, 3.173, 6.199], [12.441, 4.291, 11.055], [13.857, 11.486, 9.357], [4.524, 5.285, 12.564], [12.771, 5.507, 3.559], [9.342, 4.376, 9.351], [7.343, 6.118, 11.189], [1.839, 2.5, 14.227], [0.958, 11.311, 1.737], [10.873, 3.028, 1.842], [0.869, 6.085, 12.45], [6.542, 5.931, 7.041], [10.525, 6.506, 1.229], [14.181, 8.244, 0.168], [7.456, 8.894, 5.026], [7.001, 9.247, 8.569], [6.268, 11.753, 6.605], [2.696, 10.928, 4.809], [4.985, 3.951, 9.36], [7.563, 5.114, 0.299], [3.834, 13.346, 2.448], [5.446, 8.762, 11.748], [6.201, 0.774, 8.468], [6.837, 2.609, 11.636], [13.007, 1.361, 13.385], [13.278, 4.687, 0.13], [0.659, 13.625, 4.021], [3.984, 0.768, 10.841]], "Se": [[10.27, 0.093, 6.969], [6.735, 7.199, 0.266], [5.131, 2.996, 5.257], [12.459, 9.845, 8.829], [10.199, 10.4, 1.25], [14.18, 0.787, 8.18], [12.478, 13.426, 1.456], [0.011, 4.028, 3.438], [4.295, 11.43, 13.989], [1.895, 5.306, 2.971], [12.917, 12.671, 10.952], [3.093, 13.222, 7.812], [11.015, 14.206, 3.18], [0.753, 2.083, 10.926], [3.299, 7.875, 0.145], [1.229, 3.956, 6.615], [7.526, 5.632, 3.821], [6.341, 0.984, 4.646], [9.981, 6.748, 6.519], [7.893, 1.813, 3.074], [1.556, 13.573, 13.192], [12.791, 10.987, 4.363], [8.145, 13.376, 12.502], [11.378, 1.283, 10.177], [8.009, 11.066, 13.086], [11.831, 7.183, 12.128], [9.544, 5.507, 13.941], [1.234, 1.51, 1.686], [11.672, 9.471, 12.828], [0.747, 8.605, 7.384], [9.852, 10.728, 6.678], [6.974, 12.329, 2.031], [9.169, 0.21, 14.142], [8.855, 11.429, 2.977], [4.263, 7.62, 3.899], [5.717, 12.17, 10.28], [1.938, 9.494, 11.769], [3.38, 10.268, 8.43], [11.98, 3.817, 7.344]], "Si": [[5.562, 10.841, 8.423], [13.88, 12.301, 2.853], [13.543, 6.51, 13.559], [5.527, 2.005, 10.05], [13.004, 2.247, 11.457], [5.94, 6.886, 12.611], [7.867, 6.927, 5.661], [4.662, 13.937, 9.273], [9.834, 4.586, 7.268], [3.856, 9.422, 13.01], [7.666, 10.16, 6.748], [2.161, 12.289, 3.246], [11.248, 3.461, 9.48], [11.828, 4.89, 1.713], [0.669, 1.194, 13.027], [5.953, 4.504, 11.185], [6.934, 4.357, 5.628], [1.411, 7.942, 13.341]], "Te": [[3.027, 5.732, 5.336], [12.698, 14.342, 6.181], [13.972, 12.061, 13.166], [9.919, 12.542, 8.479], [7.186, 1.545, 0.649], [1.347, 5.181, 8.819], [3.01, 7.619, 7.961], [2.021, 8.793, 3.887], [3.422, 1.236, 2.899], [11.835, 1.997, 4.002], [5.257, 10.397, 1.674], [11.678, 9.193, 2.878], [1.976, 1.216, 7.123], [9.594, 10.02, 11.418], [13.712, 7.584, 9.264]]}}, "run_times": ["melt and quench on a learned NEP in LAMMPS, and an anneal on PET-MAD-S 1.6, 6 runs (100 atoms): 921 to 1,184 s each on 4 vCPUs (AMD EPYC).", "r²SCAN+rVV10 relaxation in VASP, 6 runs (100 atoms): 690 to 1,596 s each on 16 vCPUs (AMD EPYC, Intel Xeon).", "r²SCAN response to a field in VASP, with no result, 2 runs: 133 to 136 s each on 16 vCPUs (AMD EPYC).", "r²SCAN+rVV10 elastic constants in VASP, 6 runs (100 atoms): 1,099 to 4,825 s each on 16 vCPUs (AMD EPYC, Intel Xeon).", "HSE06 levels in VASP, 4 runs (100 atoms): 205 to 1,073 s each on 16 vCPUs (AMD EPYC, Intel Xeon).", "r²SCAN optical spectrum in VASP, 4 runs (100 atoms): 534 to 983 s each on 16 vCPUs (AMD EPYC).", "r²SCAN response to a field in VASP, 2 runs (100 atoms): 2,849 to 5,214 s each on 16 vCPUs (AMD EPYC).", "r²SCAN+rVV10 force constants in VASP, 2 runs (100 atoms): 930 to 979 s each on 16 vCPUs (AMD EPYC)."]}